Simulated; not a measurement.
{"formula": "Ag2Ga5Al5", "space_group": "C2/m", "property": "electric field gradients and quadrupole couplings", "method": {"name": "r²SCAN", "program": "dft", "known_error": "In our tests on 74 crystals, 83 quadrupole couplings of various elements lay typically 10% from the measured ones, and within 25% four times in five, though small ones can be far off."}, "notes": ["The gradients are for atoms at rest. Vzz is the tensor's principal value of largest size. A coupling is the size of eQVzz/h, for the isotope's tabulated quadrupole moment Q (Stone, IAEA, INDC(NDS)-0833, 2021). A site's number counts its element's sites in the structure's order."], "caution": "Some of these results are doubtful; see the notes after them.", "values": {"sites": {"Ag": {"Vzz_1e21_V_per_m2": 2.19, "asymmetry": 0.82}, "Ga1": {"Vzz_1e21_V_per_m2": 10.6, "asymmetry": 0.03, "isotope": "69Ga", "quadrupole_coupling_size_MHz": 43.7, "highest_NQR_line_MHz": 21.8}, "Ga2": {"Vzz_1e21_V_per_m2": 4.55, "asymmetry": 0.51, "isotope": "69Ga", "quadrupole_coupling_size_MHz": 18.8, "highest_NQR_line_MHz": 9.82}, "Ga3": {"Vzz_1e21_V_per_m2": -2.6, "asymmetry": 0.7, "isotope": "69Ga", "quadrupole_coupling_size_MHz": 10.8, "highest_NQR_line_MHz": 5.8}, "Al1": {"Vzz_1e21_V_per_m2": -1.67, "asymmetry": 0.79, "Vzz_axis": "towards a neighbouring Ag", "isotope": "27Al", "quadrupole_coupling_size_MHz": 5.92, "highest_NQR_line_MHz": 1.62}, "Al2": {"Vzz_1e21_V_per_m2": -1.96, "asymmetry": 0.02, "Vzz_axis": "along its bonds to Al and Ga", "isotope": "27Al", "quadrupole_coupling_size_MHz": 6.94, "highest_NQR_line_MHz": 2.08}, "Al3": {"Vzz_1e21_V_per_m2": 1.46, "asymmetry": 0.31, "Vzz_axis": "along b", "isotope": "27Al", "quadrupole_coupling_size_MHz": 5.17, "highest_NQR_line_MHz": 1.52}}}, "structure": {"cell": {"a": 12.322, "b": 4.864, "c": 7.35, "beta": 106.18}, "sites": [["Ag", "4i", 0.3615, 0, 0.7101], ["Ga", "2a", 0, 0, 0], ["Ga", "4i", 0.1126, 0, 0.4919], ["Ga", "4i", 0.1918, 0, 0.8804], ["Al", "2d", 0, 0.5, 0.5], ["Al", "4i", 0.2691, 0, 0.3006], ["Al", "4i", 0.4173, 0, 0.0951]], "relaxed_in": "r²SCAN", "starting_structure": "a calculated one from the Alexandria database"}, "ground_state": {"method": "r²SCAN", "program": "dft", "energy_above_hull_meV_per_atom": 135, "magnetic_order": "none"}, "notes_on_the_results": {"notes": ["By Löwdin's projections, Al1's p orbital along the axis of Vzz holds 0.82 electrons, and the two across it 0.65 each on average; Al2's p orbital along the axis of Vzz holds 0.73 electrons, and the two across it 0.62 each on average; Al3's p orbital along the axis of Vzz holds 0.63 electrons, and the two across it 0.74 each on average. These counts move charge from anions to cations, so they compare only between sites with like neighbours, and to about 0.03 electron. In our tests an imbalance of under 0.2 electron followed the gradient poorly.", "At Ag, Ga1, Ga2 and Ga3, a coarser mesh of k-points may change the gradient by up to a quarter, or by 0.04 × 10²¹ V/m² where it is small.", "Where the asymmetry is near 1, Vzz's sign and axis say little."]}, "run_times": {"this_property": ["r²SCAN single point with electric field gradients, 2 runs (12 atoms): 18 s (480 k-points) and 33 s (972 k-points) on 16 vCPUs (Intel Xeon).", "r²SCAN single point (12 atoms, 480 k-points): 16 s on 16 vCPUs (AMD EPYC).", "Together these used 18 vCPU-minutes."]}}